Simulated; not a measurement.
{"formula": "Sc7Ru3", "space_group": "C2/m", "property": "Mössbauer parameters", "of": {"nucleus": "99Ru"}, "method": {"name": "r²SCAN", "program": "dft", "known_error": "In our tests its isomer shifts missed 11 measured ones by 0.06 mm/s on average, of a range of 1.9."}, "notes": ["The parameters are for atoms at rest. Velocities are for the γ ray of 89.4 keV. The coupling is eQVzz, for the excited level's tabulated quadrupole moment Q of +231 mb (Stone, IAEA, INDC(NDS)-0833, 2021). A site's number counts its element's sites in the structure's order.", "The isomer shift is against Ru metal, from the density at the nucleus by a straight line that is fitted to the measured shifts of 11 sites. Four of those are complex ions, which we calculated in salts of our own choice. We haven't compared this nucleus's calculated couplings with measured ones."], "caution": "The crystal's structure or ground state is in some doubt; see the notes after the results.", "structure": {"cell": {"a": 14.801, "b": 4.627, "c": 5.861, "beta": 106.24}, "sites": [["Sc", "2a", 0, 0, 0], ["Sc", "4i", 0.2015, 0, 0.6303], ["Sc", "4i", 0.3665, 0, 0.0874], ["Sc", "4i", 0.4225, 0, 0.633], ["Ru", "2c", 0, 0, 0.5], ["Ru", "4i", 0.1995, 0, 0.1462]], "relaxed_in": "r²SCAN", "starting_structure": "a calculated one from the Open Quantum Materials Database"}, "values": {"sites": {"Ru1": {"isomer_shift_mm_per_s": 0.07, "quadrupole_coupling_mm_per_s": 0.68, "Vzz_1e21_V_per_m2": 8.83, "asymmetry": 0.01, "Vzz_axis": "at 56° to its shortest bond (to Sc)"}, "Ru2": {"isomer_shift_mm_per_s": 0.05, "quadrupole_coupling_mm_per_s": 0.47, "Vzz_1e21_V_per_m2": 6.09, "asymmetry": 0.4, "Vzz_axis": "at 53° to its shortest bond (to Sc)"}}, "mean_isomer_shift_mm_per_s": 0.05}, "ground_state": {"method": "r²SCAN", "program": "dft", "energy_above_hull_meV_per_atom": 99, "magnetic_order": "none"}, "notes_on_the_results": {"notes": ["By Löwdin's projections, Ru1's d orbitals hold 7.64 electrons, and dxy + dx²−y² − (dxz + dyz)/2 − dz² is −0.11, with z along the axis of Vzz; Ru2's d orbitals hold 7.64 electrons, and dxy + dx²−y² − (dxz + dyz)/2 − dz² is −0.01, with z along the axis of Vzz. These counts move charge from anions to cations, so they compare only between sites with like neighbours, and to about 0.03 electron. A positive imbalance makes Vzz more positive, but uneven p orbitals, which aren't counted, often outweigh it.", "The remaining notes are on the crystal's structure and ground state.", "Started from a learned potential's guess instead, DFT relaxes the crystal into another form, with space group C2/m and 19.72 Å³ per atom, which is 21 meV per atom lower, and which the energy above the hull doesn't count."]}, "run_times": {"this_property": ["r²SCAN single point with electric field gradients, 2 runs (10 atoms): 43 s (1,125 k-points) and 66 s (2,100 k-points) on 16 vCPUs (Intel Xeon).", "r²SCAN single point (10 atoms, 450 k-points): 21 s on 16 vCPUs (Intel Xeon).", "Together these used 35 vCPU-minutes."]}}